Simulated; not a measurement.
{"formula": "ZrNiP2", "space_group": "P4/nmm", "property": "surface energy and work function", "of": {"face": "(1 1 2)", "termination": "P, with Zr at 0.34 Å beneath it as cut"}, "method": {"name": "r²SCAN on a slab", "program": "dft", "known_error": "In our r²SCAN tests, work functions were 0.2 eV too low on average and up to 0.7 (37 faces of 16 crystals), and five elements' mean surface energies within 21% of measurement; compounds' are untested."}, "notes": ["The slab has no spin, so any moment that Ni would take up at the face is left out.", "The surface stress is rough: in our test on one face of a metal, it went from 0.8 to 1.9 N/m with the mesh and the thickness.", "The cut breaks 15.3 Zr–P (2.74 to 2.75 Å), 7.6 Ni–P (2.26 Å), 7.6 Zr–Ni (3.01 Å), 7.6 Zr–Zr (3.60 Å), 3.8 Ni–Ni (2.54 Å) and 3.8 P–P (2.54 Å) bonds per nm², for the two new faces together.", "The slab is bare and stoichiometric. A learned potential (PET-OMat) chose its cut and starting positions, from which r²SCAN relaxed it. A reconstruction may have been missed, and no other thickness was tried."], "structure": {"origin_choice": 2, "cell": {"a": 3.597, "c": 8.942}, "sites": [["Zr", "2c", 0.25, 0.25, 0.2695], ["Ni", "2a", 0.75, 0.25, 0], ["P", "2b", 0.75, 0.25, 0.5], ["P", "2c", 0.25, 0.25, 0.8469]], "relaxed_in": "r²SCAN", "starting_structure": "a calculated one from the Materials Project", "slab": {"atoms": 40, "thickness_A": 11.1, "surface_cell": {"a": 5.09, "b": 10.29, "gamma": 90.0}}}, "values": {"surface_energy_J_per_m2": 1.37, "work_function_eV": 4.41, "tensile_surface_stress_averaged_over_directions_N_per_m": 2.6, "outer_atoms_move_out_from_slab_middle_A": {"P": 0.0}}, "ground_state": {"method": "r²SCAN", "program": "dft", "energy_above_hull_meV_per_atom": 25, "magnetic_order": "none"}, "run_times": {"this_property": ["The learned potential PET-OMat, first guess at the structure, which DFT may not use (8 atoms): 7 s on 4 vCPUs (Intel Xeon).", "The learned potential PET-OMat, screening and relaxations of candidate slabs, 3 runs (at most 112 atoms): from 24 s (1 face) to 1.9 min (12 faces) on 16 vCPUs (Intel Xeon), summing to 2.7 min.", "r²SCAN relaxation in a fixed cell, 3 runs (cell with vacuum): from 25 s (24 atoms, 55 k-points, 6 steps) to 50 s (40 atoms, 32 k-points, 6 steps) on 16 vCPUs (AMD EPYC), summing to 2.0 min.", "r²SCAN single point, 4 runs: from 23 s (16 atoms, 1,024 k-points) to 52 s (32 atoms, 128 k-points, cell with vacuum) on 16 vCPUs (AMD EPYC), summing to 2.4 min.", "r²SCAN single point, 2 runs (8 atoms): 42 s (2,128 k-points) and 1.9 min (1,980 k-points) on 4 vCPUs (AMD EPYC).", "Together these used 2.1 vCPU-hours.", "These runs were for 3 cuts of its faces together."]}}